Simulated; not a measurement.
{"formula": "C18H20Cu2I2N2O4S2", "space_group": "P-1", "property": "surface energy and band edges", "of": {"face": "(1 -1 1)", "termination": "half a plane of H2I2, with H at 0.43 Å beneath it as cut"}, "method": {"name": "r²SCAN+rVV10 on a slab, with HSE06 for the band edges that are marked so", "program": "dft", "known_error": "In our tests on ten faces, ionisation energies were on average 0.4 eV off in HSE06 and 0.8 in r²SCAN, and up to 1.1 and 1.7 too low (MgO), and seven faces' affinities 0.3 and 0.4 eV off on average, and up to 0.9 and 1.2; the surface energy is untested."}, "notes": ["Layers, chains or molecules can stay where the learned potential left them, with forces under the limit, so the outer atoms' moves are unsure.", "The cut leaves half of one plane on each side, and a face that ends in a whole plane can have very different values.", "The cut breaks 1.5 Cu–I (2.68 Å) bonds per nm², for the two new faces together.", "The slab is bare and stoichiometric. A learned potential (PET-OMat) chose its cut and starting positions, from which r²SCAN+rVV10 relaxed it, with its middle held. A reconstruction may have been missed.", "The values leave out spin–orbit coupling.", "The remaining notes are on the crystal's structure and ground state.", "r²SCAN binds monovalent Cu in halides too weakly against divalent Cu and the metal, by 0.3 to 0.5 eV for each Cu atom in our tests against measurement. So it makes the real CuCl, CuBr and CuI unstable, and halides with less Cu too stable.", "r²SCAN+rVV10 puts Cu's and Ag's filled d levels too high, so such a compound's gap is typically 0.6 to 1.1 eV too narrow, and can close."], "structure": {"cell": {"a": 4.367, "b": 10.336, "c": 12.104, "alpha": 98.96, "beta": 92.94, "gamma": 95.49}, "sites": [["N", "2i", 0.0516, 0.3245, 0.0971], ["H", "2i", 0.1586, 0.5042, 0.8637], ["H", "2i", 0.0889, 0.4622, 0.317], ["H", "2i", 0.103, 0.7005, 0.2973], ["H", "2i", 0.1449, 0.7227, 0.5289], ["H", "2i", 0.2064, 0.5128, 0.0796], ["H", "2i", 0.2583, 0.5582, 0.5109], ["H", "2i", 0.3972, 0.0413, 0.8607], ["H", "2i", 0.4325, 0.6878, 0.2197], ["H", "2i", 0.4475, 0.4528, 0.2572], ["H", "2i", 0.4872, 0.6899, 0.5991], ["Cu", "2i", 0.3467, 0.0788, 0.5636], ["C", "2i", 0.092, 0.8989, 0.9279], ["C", "2i", 0.0738, 0.4648, 0.1387], ["C", "2i", 0.127, 0.124, 0.9956], ["C", "2i", 0.1458, 0.7695, 0.8636], ["C", "2i", 0.2268, 0.0239, 0.9204], ["C", "2i", 0.2234, 0.2677, 0.0127], ["C", "2i", 0.2351, 0.5005, 0.2561], ["C", "2i", 0.3089, 0.649, 0.2858], ["C", "2i", 0.3377, 0.663, 0.5225], ["O", "2i", 0.328, 0.7455, 0.7929], ["O", "2i", 0.4151, 0.3266, 0.9644], ["S", "2i", 0.4304, 0.3009, 0.5903], ["I", "2i", 0.1669, 0.0104, 0.3474]], "relaxed_in": "r²SCAN+rVV10", "starting_structure": "a measured one from the Crystallography Open Database", "slab": {"atoms": 250, "thickness_A": 19.6, "surface_cell": {"a": 10.83, "b": 13.08, "gamma": 105.1}}}, "values": {"surface_energy_J_per_m2": 0.15, "ionisation_energy_eV": 4.73, "electron_affinity_eV": 4.43, "ionisation_energy_hse06_eV": 5.42, "electron_affinity_hse06_eV": 4.17, "gap_at_face_eV": 0.29, "tensile_surface_stress_averaged_over_directions_N_per_m": -0.1, "outer_atoms_move_out_from_slab_middle_A": {"H": 0.07, "I": -0.13}}, "ground_state": {"method": "r²SCAN+rVV10", "program": "dft", "energy_above_hull_meV_per_atom": 185, "magnetic_order": "none"}, "run_times": {"this_property": ["The learned potential PET-OMat, first guess at the structure, which DFT may not use (50 atoms): 25 s on 4 vCPUs (AMD EPYC).", "The learned potential PET-OMat, screening and relaxations of candidate slabs, 5 runs: from 12 s (at most 128 atoms) to 32 min (at most 200 atoms, 8 faces) on 16 vCPUs, summing to 66 min.", "r²SCAN+rVV10 relaxation in a fixed cell, 6 runs (6 k-points, cell with vacuum): from 75 s (150 atoms, 7 steps) to 4.5 min (250 atoms, 9 steps) on 16 vCPUs, summing to 15 min.", "r²SCAN+rVV10 single point, 12 runs: from 19 s (50 atoms, 98 k-points) to 2.2 min (250 atoms, 9 k-points, cell with vacuum) on 16 vCPUs, summing to 11 min.", "r²SCAN+rVV10 single point with band energies, 5 runs: from 10 s (50 atoms, 48 k-points, bands at 1 k-point) to 3.2 min (250 atoms, 9 k-points, bands at 14 k-points, cell with vacuum) on 16 vCPUs (AMD EPYC), summing to 9.0 min.", "HSE06 single point with band energies (50 atoms, 24 k-points, bands at 1 k-point): 27 s on 32 vCPUs (AMD EPYC).", "HSE06 single point, 3 runs (4 k-points, cell with vacuum): from 2.3 min (100 atoms) to 5.2 min (150 atoms) on 16 vCPUs (AMD EPYC), summing to 12 min.", "Together these used 31 vCPU-hours.", "These runs were for 3 cuts of its faces together."]}}